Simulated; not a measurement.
{"formula": "NbNiAuZn", "space_group": "P4mm", "property": "Mössbauer parameters", "of": {"nucleus": "197Au"}, "method": {"name": "r²SCAN", "program": "dft", "known_error": "Those of linear gold(I) were 11 to 38% too small, and those of square-planar gold(III) up to 1.9 mm/s off, most of all where the measured one is near zero."}, "notes": ["Spin–orbit coupling is left out, which can move the gradients at and beside Au. In our tests it moved some heavy elements' by next to nothing, and Bi's in Bi₂Se₃ by over half.", "The line was fitted to shifts from −1.47 to +2.45 mm/s, so one outside that range may be further off."], "structure": {"cell": {"a": 2.846, "c": 7.226}, "sites": [["Nb", "1a", 0, 0, 0], ["Ni", "1b", 0.5, 0.5, 0.2399], ["Au", "1b", 0.5, 0.5, 0.7026], ["Zn", "1a", 0, 0, 0.4387]], "relaxed_in": "r²SCAN", "starting_structure": "a calculated one from the Alexandria database"}, "values": {"sites": {"Au": {"isomer_shift_mm_per_s": null, "quadrupole_splitting_mm_per_s": -0.35, "Vzz_1e21_V_per_m2": -3.3, "asymmetry": 0, "Vzz_axis": "along c"}}}, "ground_state": {"method": "r²SCAN", "program": "dft", "energy_above_hull_meV_per_atom": 35, "magnetic_order": "none"}, "notes_on_the_results": {"notes": ["The parameters are for atoms at rest. Velocities are for the γ ray of 77.3 keV. The splitting has the sign of eQVzz, for the ground level's tabulated quadrupole moment Q of +547 mb (Stone, IAEA, INDC(NDS)-0833, 2021).", "At Au the isomer shift comes out as +2.77 mm/s.", "By Löwdin's projections in the DFT code, Au's d orbitals hold 9.67 electrons, and dxy + dx²−y² − (dxz + dyz)/2 − dz² is +0.02, with z along the axis of Vzz. These counts move charge from anions to cations, so they compare only between sites with like neighbours, and to about 0.03 electron. A positive imbalance makes Vzz more positive, but uneven p orbitals, which aren't counted, often outweigh it.", "The isomer shift is against a source in Pt, from the density at the nucleus by a straight line that is fitted to the measured shifts of 12 sites. It misses those by nearly a fifth of their range, so the shift isn't given as a value."]}, "run_times": {"this_property": ["r²SCAN single point with electric field gradients (4 atoms, 17,248 k-points): 3.0 min on 4 vCPUs (Intel Xeon).", "r²SCAN single point with electric field gradients on a coarser k-mesh as a check (4 atoms, 6,400 k-points): 54 s on 4 vCPUs (Intel Xeon).", "r²SCAN single point (4 atoms, 3,468 k-points): 35 s on 4 vCPUs (AMD EPYC).", "Together these used 18 vCPU-minutes."]}}